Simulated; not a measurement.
{"formula": "EuCuTeO6", "space_group": "P-31c", "property": "altermagnetism and spin splitting", "method": {"name": "r²SCAN", "program": "dft", "known_error": "Its classing of a given order agreed with a second analysis for all 137 antiferromagnets in our tests, so it is as sure as the calculated order and structure."}, "notes": ["These values belong to the calculated collinear order, which may well not be the real one, and another order would have others.", "The values leave out spin–orbit coupling.", "The remaining notes are on the crystal's structure and ground state.", "r²SCAN puts Eu's filled 4f levels too high, which narrows the gap of a compound of divalent Eu or closes it, and its volume can be 5% too small. It also binds trivalent Eu too weakly, by about 0.6 eV for each Eu atom beyond its usual error, in our test against measurement.", "Beside the open 4f shell of trivalent Ce, Eu or Yb, the gap in r²SCAN usually opens at the 4f levels, and was 4 to 8 times too narrow in our tests on five oxides.", "r²SCAN can choose the wrong magnetic order, or give one to a crystal that really has none."], "caution": "The crystal's structure or ground state is in some doubt; see the notes after the results.", "values": {"is_altermagnet": false, "largest_spin_moment_within_a_sphere_μB": 6.0, "best_other_order_less_best_altermagnet_meV_per_magnetic_atom": -10}, "structure": {"cell": {"a": 5.1, "c": 10.071}, "sites": [["Eu", "2b", 0, 0, 0], ["Cu", "2c", "1/3", "2/3", 0.25], ["Te", "2d", "2/3", "1/3", 0.25], ["O", "12i", 0.0079, 0.3708, 0.6423]], "relaxed_in": "r²SCAN", "starting_structure": "a guess, made by putting other elements into another crystal's structure, and relaxing or resizing it with learned potentials"}, "ground_state": {"method": "r²SCAN", "program": "dft", "energy_above_hull_meV_per_atom": 0, "magnetic_order": "antiferromagnetic"}, "notes_on_the_results": {"notes": ["In the calculated order, Cu spins are opposed in 2/3 of the Cu–Cu pairs at 5.10 Å and in 2/3 at 5.83 Å. In the calculated order, Eu spins are parallel out to 5.04 Å, and opposed in 2/3 of the Eu–Eu pairs at 5.10 Å and in 2/3 at 7.17 Å. The real crystal's pattern can be another.", "It isn't an altermagnet, since a translation takes one spin's atoms to the other's, which makes the two spins' bands the same at every k-point. Of the orders that were searched, the best altermagnet lies 10 meV per Eu or Cu atom higher.", "The remaining notes are on the crystal's structure and ground state.", "Its Eu has a moment of about 6 μB, which marks it as trivalent, or nearly so. The real trivalent ion has no moment in its ground state, since its orbital moment, which is left out here, cancels its spin. r²SCAN also puts its one empty majority-spin 4f level at or just above the Fermi level, which closes any real gap or makes it far too narrow.", "In its magnetic order, a distortion strains the crystal by up to 0.3% and shifts atoms by up to 0.02 Å, which is averaged out in the structure that is given.", "The ground state's band edges weren't searched for again with spin–orbit coupling, so its gap with that may be too wide."]}}